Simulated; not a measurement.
{"formula": "Fr2LiBiBr6", "space_group": "Fm-3m", "property": "lattice thermal conductivity", "of": {"temperature_K": 600}, "method": {"name": "the phonons' Boltzmann equation with three-phonon, four-phonon and isotope scattering, and wave-like tunnelling between branches, on forces from r²SCAN+rVV10", "program": "The DFT code, phono3py 4.13 and FourPhonon 1.3, with our own scripts for the force constants", "known_error": "In our tests near 300 K, some in PBEsol, crystals that were too anharmonic for this method or had imaginary modes came out at 0.3 to 4 times the measured value."}, "notes": ["The crystal is taken as perfectly ordered, and any mixing of its elements on one kind of site, as in a solid solution, would usually lower the conductivity, and greatly if their masses differ widely.", "Fr is taken as one isotope, and the defects that radioactive decay leaves in a real crystal, which lower its conductivity, are left out.", "Wavevectors q are in the reciprocal axes of the conventional cell.", "The vibrations are calculated without spin–orbit coupling, which can shift them with such heavy atoms.", "The remaining notes are on the crystal's structure and ground state.", "Nearly all the compounds of Fr from which the hull is built are copies of like elements' compounds, so a missing competing phase is likelier than usual.", "Without spin–orbit coupling, the gap in r²SCAN+rVV10 of a compound of Pb, Bi or Po can be far wider than the real one, as it is in PbTe and Bi₂Te₃.", "With spin–orbit coupling a gap in r²SCAN+rVV10 is usually too narrow, so it needn't be nearer the real one than the gap without."], "caution": "Some of these results are doubtful; see the notes after them.", "values": {"conductivity_W_per_m_K": null}, "structure": {"cell": {"a": 11.126}, "sites": [["Fr", "8c", 0.25, 0.25, 0.25], ["Li", "4a", 0, 0, 0], ["Bi", "4b", 0.5, 0.5, 0.5], ["Br", "24e", 0.2444, 0, 0]], "relaxed_in": "r²SCAN+rVV10", "starting_structure": "a guess, made by putting other elements into another crystal's structure, with its cell estimated from like compounds, by learned potentials and a fit to DFT's volumes"}, "ground_state": {"method": "r²SCAN+rVV10", "program": "dft", "energy_above_hull_meV_per_atom": 0, "magnetic_order": "none"}, "notes_on_the_results": {"notes": ["The conductivity isn't settled, since in displacements as large as thermal motion's at 600 K the cubic forces are 42.7% of the harmonic ones, and we trust force constants of the lattice at rest only up to 30%. The fitted force constants give no imaginary phonon.", "Its phonons' widths are on average 40.5% of their frequencies, counting none as over 100%, where we trust this perturbation theory only up to 8%. Without four-phonon scattering, whose calculated rates are unsure once they are so high, the mean width would be 16.5%. The solution itself came to 0.22 W/(m K), as a mean over directions. That and the figures below may be far off, and count as no values. In our tests, crystals that were too anharmonic mostly came out at 0.4 to 0.9 times their measured conductivities, but CuI at 4 times. The force constants were fitted to the forces in 52 randomly displaced supercells, with Born charges found by perturbation theory with r²SCAN.", "The heat capacity is 1.20 MJ/(m³ K). In displacements as large as classical thermal motion's, the cubic forces are 43% of the harmonic ones. The strongest bonds set that figure, which says little of a loosely held atom. Over all the modes, most of which carry little heat, the phonons' widths are on average 40.5% of their frequencies, and would be 16.5% without four-phonon scattering. Four-phonon collisions make 39% of the scattering of those that carry the heat.", "Half of the heat is carried by phonons below 24 cm⁻¹, and nine tenths below 77, in a spectrum that reaches 239 and whose widest gap runs from 83 to 118. Half is carried by free paths of over 1.1 nm, in modes that hold 1.9% of the heat capacity. Half is carried by phonons that are faster than 1.2 km/s, and half by those that live longer than 1.2 ps. These medians follow whichever modes still carry the heat, so more scattering can raise them.", "By frequency, in steps of 20 cm⁻¹ from zero, the shares of the heat are 39, 28, 18, 6, 0, 0, 3 and 2%, with 4% above 160. By branch, counted from the lowest at each wavevector, the first 6 carry 20, 23, 17, 2, 1 and 2%, and the other 24 together 36%.", "These are the 8 modes with the largest shares of the heat on this mesh of 729 wavevectors, each with its number of equivalent wavevectors, its frequency, speed and lifetime, and their joint share: branch 3 at q = (1/9, 1/9, 1/9), ×8, 15 cm⁻¹, 2.5 km/s, 4.6 ps, 8.5%; branch 1 at q = (1/9, 1/9, 1/9), ×8, 8 cm⁻¹, 1.4 km/s, 6.5 ps, 3.7%; branch 2 at q = (1/9, 1/9, 1/9), ×8, 8 cm⁻¹, 1.4 km/s, 6.5 ps, 3.7%; branch 2 at q = (1/3, 1/9, 1/9), ×24, 15 cm⁻¹, 1.3 km/s, 3.0 ps, 3.2%; branch 3 at q = (2/9, 0, 0), ×6, 16 cm⁻¹, 2.3 km/s, 2.7 ps, 3.1%; branch 1 at q = (1/3, 1/9, 1/9), ×24, 15 cm⁻¹, 1.3 km/s, 2.7 ps, 3.0%; branch 2 at q = (2/9, 2/9, 0), ×12, 14 cm⁻¹, 1.4 km/s, 3.6 ps, 2.5%; branch 1 at q = (2/9, 0, 0), ×6, 10 cm⁻¹, 1.4 km/s, 5.7 ps, 2.4%. The modes nearest Γ also stand for the longer waves that the mesh misses, so their shares, and those of the lowest frequencies, depend on the mesh. The four-phonon rates are sampled at random, so the lifetime and share of a mode that is scattered mostly that way can be far off.", "It would be 40% higher without four-phonon scattering, the same with one isotope of each element, and the same by relaxation times, which treat every collision as resisting the flow. Tunnelling between modes gives 64% of it, or 0.14 W/(m K), which is left out of the shares of the heat above. Our own correction for the longest sound waves, which phono3py's mesh samples poorly, gives 4% of the conductivity. In grains of 100 nm, whose walls scatter every phonon, it is 0.22 W/(m K), or 100% as much. That includes 0.14 W/(m K) of tunnelling, which was calculated again with the walls' scattering added to the modes' widths. Of the heat in those grains, tunnelling aside, half is carried below 26 cm⁻¹ and nine tenths below 78, and the lowest three branches carry 58%. Tunnelling isn't calculated again for the mean values without four-phonon scattering and with one isotope of each element, but is held at 0.14 W/(m K).", "By the fitted force constants, the lowest optical mode at Γ is 24 cm⁻¹, with 100% of its kinetic energy on Br; and the lowest mode of the waves that double the cell, at L, is 26 cm⁻¹, moving the atoms mostly across the wavevector, with 52% of its kinetic energy on Fr, 36% on Br and 12% on Bi. Under 40 cm⁻¹ the fit can be off by tens of cm⁻¹, and can hide a weak instability. A mode can be low because its atoms are heavy, so these shares needn't show which atom is held most loosely.", "At 600 K its phonons are strongly damped. Heat then also shifts their frequencies, which is left out, and can change the value by a third or more.", "A separate calculation of its harmonic spectrum, by frozen waves, found no imaginary mode at its own wavevectors."]}, "run_times": {"this_property": ["Drawing of randomly displaced supercells: 1 s on 4 vCPUs (AMD EPYC).", "r²SCAN+rVV10 single point, 46 runs: from 22 s (40 atoms, 2 k-points) to 3.1 min (50 atoms, 2 k-points) on 16 vCPUs, summing to 45 min.", "r²SCAN+rVV10 single point, 10 runs (30 atoms, 4 k-points): 56 s to 2.5 min each on 4 vCPUs, summing to 15 min.", "r²SCAN DFPT permittivity and Born charges with their ground state (10 atoms, 3×3×3 k-mesh, 4×4×4 k-mesh for the field's response in a reduced basis, 8×8×8 k-mesh for the sum of the electric susceptibility): 2.2 min on 4 vCPUs (AMD EPYC).", "phono3py and FourPhonon, phonon Boltzmann transport with three-phonon scattering and randomly sampled four-phonon processes, after a fit of force constants to given forces (10 atoms, 729 three-phonon q-points): 64 s on 16 vCPUs (AMD EPYC).", "Together these used 14 vCPU-hours."]}}